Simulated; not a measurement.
{"formula": "LiReO3", "space_group": "R3c", "property": "altermagnetism and spin splitting", "method": {"name": "r²SCAN", "program": "dft", "known_error": "Its classing of a given order agreed with a second analysis for all 137 antiferromagnets in our tests, so it is as sure as the calculated order and structure."}, "notes": ["These values belong to the calculated collinear order, which may well not be the real one, and another order would have others.", "The values leave out spin–orbit coupling.", "The remaining notes are on the crystal's structure and ground state.", "Without a U, r²SCAN can turn an insulating oxide or halide with moments into a metal.", "The magnetic orders were compared without spin–orbit coupling, which is strong on Re, and can change which is lowest.", "r²SCAN can give a metal moments that are too large, or that the real one lacks, and can choose the wrong order."], "caution": "The crystal's structure or ground state is in some doubt; see the notes after the results.", "structure": {"cell": {"a": 5.067, "c": 13.508}, "sites": [["Li", "6a", 0, 0, 0], ["Re", "6a", 0, 0, 0.2151], ["O", "18b", 0.0512, 0.3379, 0.295]], "relaxed_in": "r²SCAN", "starting_structure": "a calculated one from the Materials Project"}, "values": {"is_altermagnet": false, "largest_spin_moment_within_a_sphere_μB": 0.59, "best_other_order_less_best_altermagnet_meV_per_magnetic_atom": -27}, "ground_state": {"method": "r²SCAN", "program": "dft", "energy_above_hull_meV_per_atom": 65, "magnetic_order": "antiferromagnetic"}, "notes_on_the_results": {"notes": ["In the calculated order, spins are opposed in 2/3 of the Re–Re pairs at 3.69 Å and in 2/3 at 5.07 Å. The real crystal's pattern can be another.", "It isn't an altermagnet, since a translation takes one spin's atoms to the other's, which makes the two spins' bands the same at every k-point. Of the orders that were searched, the best altermagnet lies 27 meV per Re higher. That compares the best order of each sort on the structure and k-points of the search's rougher runs, and so leaves out what each gains by relaxing.", "The remaining notes are on the crystal's structure and ground state.", "In its magnetic order, a distortion strains the crystal by up to 0.4% and shifts atoms by up to 0.02 Å, which is averaged out in the structure that is given."]}}